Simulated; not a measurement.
{"title": "the first reaction of Cl₂ near the C–Si dimer bond of (*Si)₂(*SiCl)CCl, on Si(100)-(2×1), with one Cl on each dimer atom", "sort": "an etchant's first reaction at a bond", "process": "chemical etching, by neutral molecules or atoms in a vacuum, with no ions, light or solvent", "equation": "the surface + Cl₂(g) → Cl (on a further Si42) + Cl (on a further Si44 and its neighbour Si52), with the surface's Si44–Si52 parted", "notation": "A star marks an atom that is bound to the rest of the solid, a dot a dangling bond, and (g) one molecule or atom in the gas.", "surface": "Si(100)-(2×1), with one Cl on each dimer atom. C took the place of the reacting Si atom.", "molecules": ["Cl₂, chlorine"], "method": {"slab": "The slab was cut from the bulk crystal, with 7 atomic layers and an H-capped back. The lowest 2 layers and their H are held. For this record DFT relaxed all but the 32 held atoms of the slab's 80 (Si₅₅CH₁₆Cl₈), in a periodic cell of 10.87 by 10.87 Å at 90° (1.18 nm²) that is 27.5 Å high. The cell's sides and the held atoms' places were set beforehand, with our DFT code, another plane-wave PAW code.", "dft": "Plane-wave PAW DFT in VASP 6.6.1, with a cutoff of 500 eV, a 2×2 mesh of k-points shifted from Γ by 0.5 and 0.5 of a step, Gaussian smearing of 0.01 eV and a dipole correction. Each gas is one molecule in a box, at the same cutoff. The PAW datasets are VASP's C_GW_new, Cl_h, H_GW and Si, whose projectors are applied in real space on slabs. Structures were converged on r²SCAN+rVV10's own forces, to 0.03 eV/Å unless a doubt says otherwise, by our optimiser, in which a learned potential only chooses the next point. Each energy is then a single point from a fresh start, with its total moment held at a whole number. Where a closed shell on a slab had orbitals that polarise easily, or a narrow gap, a start with opposed moments was tried too, and a triplet if that won, if the gap was narrow or, in r²SCAN+rVV10, if one atom had filled and empty levels close together. A molecule with a small gap was tried at other total moments. Other methods began from r²SCAN+rVV10's moments, and on a slab kept an open shell's total. The lowest state is given, and that search can miss a lower one. The values in HSE06-D3(BJ), rev-vdW-DF2 and RPBE are such single points on r²SCAN+rVV10's structures, and not those methods' own minima or saddles. RPBE has no dispersion term, so can put a state that dispersion binds, as it does a large adsorbed molecule, far too high. The values on a finer k-mesh are single points on the same structures. Short launches in RPBE start each run, seed its spins, and print the charges of r²SCAN+rVV10's orbitals, which they then hold still. Their energies and forces, of which VASP can warn, aren't used. HSE06's exact exchange is on VASP's coarser grid (PRECFOCK = Fast), which by an estimate puts about 1% of such cases off by 0.02 to 0.05 eV, or over 10% of a small value.", "search": "Paths were searched with the potential PET-MAD (PET-MAD-S 1.6, learned from r²SCAN without spin), with D3(BJ) added. From 3 choices of reacting atoms it relaxed 98 poses with the bonds half made, tried to climb from 16 of them to saddles, and drove the bonds from 10 other starts, and found 8 paths, repeats included. The choices were of these sorts: end on; side on. 4 of the lowest paths were then tried in DFT. The record gives one that runs downhill from the gas if there is one, and otherwise the lowest, preferring those without side reactions. Each saddle has a negative curvature in DFT, and was followed down on both sides. A lower path, or another reaction altogether, may exist. Any barrier between the gas and the path's start wasn't searched for in DFT. Beside those counts, a second search from 30 new starts, with another learned potential, offered DFT two further paths. The path that is given came from it. Paths that begin after some other reaction were refused.", "zero_point_terms": "They are harmonic, from the vibrations of 7 atoms at and around the reacting bonds, with all the others held. DFT's are from central differences of 0.03 Å, which soften the turning of an X–H, so that a free H₂'s or HF's reads up to about 200i cm⁻¹. "}, "known_errors": ["Where 17 saddles from the same search were set against experiments, mostly for small molecules on silicon and metals, r²SCAN+rVV10's energy from the gas was off by 0.38 eV on average (70% of their mean size), and too low in 16. Against seven measured activation energies of eliminations from silanes, halodisilanes and germanes in the gas, r²SCAN+rVV10 with zero-point terms was off by 0.18 eV on average (8%), and missed our mark on the changes between like reactions (0.28 eV off, or about 100% of their mean size). On those molecules ωB97M-V (7%) and CCSD(T) (5%) met our marks. The highest step of one atom's removal didn't predict the measured activation energies of eight whole etches of Si and SiO₂, and missed our mark. Three of those, all by halogens or their atoms, had a stage for which no path to a stable product was found, and the other five were off by 0.8 eV on average (about 80%). These checks, and any counts of repeated searches, are from calculations in our DFT code, another code. The quickest 26 of 28 steps that were searched afresh in both codes had the same sort of outcome, though in one a search found only a part of the path. Their r²SCAN+rVV10 barriers and other energies differed by a mean 0.018 eV (under 2%), and by at most 0.05 eV but for two reaction energies (0.13 and 0.28 eV), whose searches probably found different products. The other 2 weren't compared.", "In a random 44 steps with a whole barrier, a harder search from another seed moved that by a mean 0.04 eV (3%), and lowered no highest saddle by over 0.05 eV, but in two it found only a barrier 0.3 or 0.5 eV (5 or 48%) higher. Of eight with a partial or stray path, it lowered one by 1.05 eV (75% of those barriers' mean). Of 11 with no barrier, it gave a saddle in one. ", "Energies are electronic ones, extrapolated to no smearing, with no zero-point, thermal or entropy terms and no spin–orbit coupling. They hold for this slab and coverage, and the slab's size wasn't varied for this case.", "Only this bond was searched, so the etchant may react more easily at another. "], "doubts": ["Some of these results are doubtful; see the notes after them."], "reacting_bonds": {"mechanism_searched": "A search for the cleavage of just this bond found no path from the whole etchant and surface. So this one asked only for one Cl–Cl bond's parting beside it, and the equation tells what followed.", "how_the_search_began": "end on", "bonds_to_break": ["Cl81–Cl82"], "pairs_that_the_search_drew_together": ["Si52–Cl81"]}, "outcome": "One saddle was found on the path.", "values": [{"quantity": "barrier", "definition": "The energy of the saddle less that of the adsorbed complex. The path itself starts 0.41 eV above the latter, and no barrier between those two was calculated.", "eV": {"r²SCAN+rVV10": 0.49, "HSE06-D3(BJ)": 0.75, "rev-vdW-DF2": 0.29, "RPBE": 1.47, "r²SCAN+rVV10 on a finer k-mesh": 0.5}, "agreement": "The slab's 3 methods with dispersion span 0.46 eV, or 94% of r²SCAN+rVV10's value.", "zero_point_term_to_add_eV": {"r²SCAN+rVV10": -0.01}}, {"quantity": "saddle's energy from the gas", "definition": "The energy of the saddle less that of the reactants apart. It's negative where the saddle lies below the gas's level.", "eV": {"r²SCAN+rVV10": 0.3, "HSE06-D3(BJ)": 0.56, "rev-vdW-DF2": 0.11, "RPBE": 1.56, "r²SCAN+rVV10 on a finer k-mesh": 0.31}, "agreement": "The slab's 3 methods with dispersion agree on the sign, and span 0.45 eV, or 150% of r²SCAN+rVV10's value. RPBE, without dispersion, has the same sign as r²SCAN+rVV10.", "zero_point_term_to_add_eV": {"r²SCAN+rVV10": 0.0}}, {"quantity": "reverse barrier", "definition": "The energy of the saddle less that of the path's end.", "eV": {"r²SCAN+rVV10": 1.74, "HSE06-D3(BJ)": 1.92, "rev-vdW-DF2": 1.48, "RPBE": 1.56, "r²SCAN+rVV10 on a finer k-mesh": 1.75}, "agreement": "The slab's 3 methods with dispersion span 0.44 eV, or 25% of r²SCAN+rVV10's value.", "zero_point_term_to_add_eV": {"r²SCAN+rVV10": -0.03}}, {"quantity": "largest rise", "definition": "Each method's own largest rise from one state to a later one, between the reactants and the products, among the states that it calculated. In r²SCAN+rVV10 it's from the adsorbed complex to the saddle.", "eV": {"r²SCAN+rVV10": 0.49, "HSE06-D3(BJ)": 0.75, "rev-vdW-DF2": 0.29, "RPBE": 1.56, "r²SCAN+rVV10 on a finer k-mesh": 0.5}, "agreement": "The slab's 3 methods with dispersion span 0.46 eV, or 94% of r²SCAN+rVV10's value.", "zero_point_term_to_add_eV": {"r²SCAN+rVV10": -0.01}}, {"quantity": "adsorption energy", "definition": "The energy of the adsorbed complex less that of the reactants apart. It's negative where the gas binds, before it reacts. Only places near the reacting sites were searched.", "eV": {"r²SCAN+rVV10": -0.19, "HSE06-D3(BJ)": -0.19, "rev-vdW-DF2": -0.18, "RPBE": 0.09, "r²SCAN+rVV10 on a finer k-mesh": -0.19}, "agreement": "The slab's 3 methods with dispersion agree on the sign, and span 0.01 eV, or 5% of r²SCAN+rVV10's value. RPBE, without dispersion, has the opposite sign to r²SCAN+rVV10.", "zero_point_term_to_add_eV": {"r²SCAN+rVV10": 0.01}}, {"quantity": "reaction energy", "definition": "The energy of the path's end less that of the reactants apart. It's negative where the step releases energy. The product is the minimum in which this path ends, and may not be the lowest.", "eV": {"r²SCAN+rVV10": -1.44, "HSE06-D3(BJ)": -1.36, "rev-vdW-DF2": -1.38, "RPBE": 0.0, "r²SCAN+rVV10 on a finer k-mesh": -1.44}, "agreement": "The slab's 3 methods with dispersion agree on the sign, and span 0.08 eV, or 6% of r²SCAN+rVV10's value.", "zero_point_term_to_add_eV": {"r²SCAN+rVV10": 0.04}}], "rate_constants": {"about": "log₁₀ of rates in s⁻¹ over one saddle at one site, by harmonic transition-state theory. Each takes its method's energies, and r²SCAN+rVV10's quantum vibrations of the atoms that the zero-point terms cover, with those under 50 cm⁻¹ raised to that. The spread is that of the methods with dispersion. It isn't the whole error, since tunnelling, other paths, anharmonic motion and the other atoms' entropy are left out. None is given where a barrier is too low for the theory, or from a molecule that the method binds by under 3kT. They haven't been checked against measurements, and aren't rates of growth or etching.", "tables": [{"of": "From the gas over the saddle. It's for a free site and an ideal gas at 1 Torr, and holds while adsorbed molecules mostly desorb again. None is given where they would mostly fill the site.", "rates": [{"celsius": 25, "log10_per_second": {"r²SCAN+rVV10": -3.6, "HSE06-D3(BJ)": -7.9, "rev-vdW-DF2": -0.3, "RPBE": -24.8}, "spread_in_decades": 7.6}, {"celsius": 250, "log10_per_second": {"r²SCAN+rVV10": -1.1, "HSE06-D3(BJ)": -3.6, "rev-vdW-DF2": 0.8, "RPBE": -13.2}, "spread_in_decades": 4.4}, {"celsius": 600, "log10_per_second": {"r²SCAN+rVV10": 0.4, "HSE06-D3(BJ)": -1.1, "rev-vdW-DF2": 1.5, "RPBE": -6.9}, "spread_in_decades": 2.6}]}, {"of": "From the adsorbed complex over the saddle. The molecule can desorb instead, so this doesn't rank gases by how readily they react.", "rates": [{"celsius": 25, "log10_per_second": {"r²SCAN+rVV10": 3.1, "HSE06-D3(BJ)": -1.2, "rev-vdW-DF2": 6.6, "RPBE": null}, "spread_in_decades": 7.8}, {"celsius": 250, "log10_per_second": {"r²SCAN+rVV10": 6.6, "HSE06-D3(BJ)": 4.2, "rev-vdW-DF2": 8.6, "RPBE": null}, "spread_in_decades": 4.4}]}, {"of": "Backwards from the path's end over the saddle. ", "rates": [{"celsius": 25, "log10_per_second": {"r²SCAN+rVV10": -15.9, "HSE06-D3(BJ)": -18.9, "rev-vdW-DF2": -11.5, "RPBE": -12.8}, "spread_in_decades": 7.4}, {"celsius": 250, "log10_per_second": {"r²SCAN+rVV10": -3.3, "HSE06-D3(BJ)": -5.0, "rev-vdW-DF2": -0.8, "RPBE": -1.5}, "spread_in_decades": 4.2}, {"celsius": 600, "log10_per_second": {"r²SCAN+rVV10": 3.4, "HSE06-D3(BJ)": 2.4, "rev-vdW-DF2": 4.9, "RPBE": 4.5}, "spread_in_decades": 2.5}]}]}, "states": {"about": "All of these are r²SCAN+rVV10's, unless a key names another method. An atom's number is its place in the cell, and a bonded neighbour is any atom within about 1.3 times the sum of the covalent radii, which at a saddle can be a mere contact. Energies count from the surface before the step, with any arriving gas far away. An imaginary wavenumber is from DFT's curvature along a direction that the optimiser's model gave, so its size is roughly a lower limit. A slab's gap and edges are those of the whole thin slab at its k-points, surface states and underside included, so they aren't the material's own. Those points omit Γ, so they can overstate even the slab's gap, and serve only to compare states. Where a molecule has no bound empty level, its LUMO is a state of its box. The dipole is the whole cell's, and is positive where its positive end is on top. Bader's charges are left out where their basins were doubtful, and on a slab with covalent bonds between like atoms, where their signs can mislead. Hirshfeld's are on another scale, and are usually several times smaller. ", "in_order": [{"state": "the surface before the step", "is": "a minimum", "bonded_neighbours_Å": {"Si52": "C49 2.03, Cl76 2.05, Si44 2.39, Si43 2.39"}, "hirshfeld_charges_e": {"Si52": 0.18}, "gap_eV": {"r²SCAN+rVV10": 1.45, "HSE06-D3(BJ)": 1.91}, "band_edges_from_the_vacuum_eV": {"r²SCAN+rVV10": {"highest_filled": -6.22, "lowest_empty": -4.77}, "HSE06-D3(BJ)": {"highest_filled": -6.53, "lowest_empty": -4.62}}, "dipole_e_Å": -0.64}, {"state": "the arriving gas", "is": "a molecule of Cl₂", "lengths_Å": {"Cl81–Cl82": 1.99}, "bonded_neighbours_Å": {"Cl81": "Cl82 1.99", "Cl82": "Cl81 1.99"}, "hirshfeld_charges_e": {"Cl81": 0.0, "Cl82": 0.0}, "homo_lumo_gap_eV": {"r²SCAN+rVV10": 3.5, "HSE06-D3(BJ)": 4.8}}, {"state": "the adsorbed complex", "is": "a minimum off the path, the lowest that was found with the gas whole, which may lie at another site", "energy_eV": -0.19, "lengths_Å": {"Cl81–Cl82": 1.99, "Cl81–Cl75": 3.18, "Cl81–Cl76": 3.67}, "bonded_neighbours_Å": {"Cl75": "Si51 2.07", "Cl76": "Si52 2.05", "Cl81": "Cl82 1.99", "Cl82": "Cl81 1.99"}, "hirshfeld_charges_e": {"Cl75": -0.09, "Cl76": -0.08, "Cl81": -0.01, "Cl82": -0.01}, "gap_eV": {"r²SCAN+rVV10": 1.46, "HSE06-D3(BJ)": 1.91}, "dipole_e_Å": -0.67}, {"state": "the path's start", "is": "a minimum", "energy_eV": 0.22, "lengths_Å": {"Cl81–Cl82": 2.01, "Si52–Cl81": 3.13}}, {"state": "the saddle", "is": "a saddle", "energy_eV": 0.3, "lengths_Å": {"Cl81–Cl82": 2.24, "Si52–Cl81": 2.85}, "bonded_neighbours_Å": {"Si52": "C49 1.99, Cl76 2.04, Si43 2.42, Si44 2.47", "Cl81": "Cl82 2.24, Si44 2.69", "Cl82": "Cl81 2.24"}, "hirshfeld_charges_e": {"Si52": 0.18, "Cl81": 0.03, "Cl82": -0.06}, "gap_eV": {"r²SCAN+rVV10": 0.62, "HSE06-D3(BJ)": 1.01}, "dipole_e_Å": -0.7, "other_bonds_since_the_reactants": "Si44–Cl81 formed"}, {"state": "the path's end", "is": "a minimum", "energy_eV": -1.44, "lengths_Å": {"Cl81–Cl82": 3.63, "Si52–Cl81": 2.2}, "bonded_neighbours_Å": {"Si52": "C49 1.95, Cl76 2.03, Cl81 2.20, Si43 2.38", "Cl81": "Si52 2.20, Si44 2.26", "Cl82": "Si42 2.31"}, "hirshfeld_charges_e": {"Si52": 0.25, "Cl81": 0.08, "Cl82": -0.17}, "gap_eV": {"r²SCAN+rVV10": 1.38, "HSE06-D3(BJ)": 1.8}, "dipole_e_Å": -0.61, "other_bonds_since_the_reactants": "Si42–Cl82 and Si44–Cl81 formed, and Si44–Si52 parted"}]}, "structures": {"about": "Positions in Å of the reacting groups and the atoms that hold them, with the vacuum along +z. The minima and saddles are r²SCAN+rVV10's. The slab is periodic in its plane, so two bonded atoms may be printed a cell apart.", "the path's start": "Si42 6.85 -1.44 13.83; Si43 3.97 1.53 13.78; Si44 6.62 4.19 13.71; C49 3.14 5.02 14.43; Si52 4.54 3.64 14.81; Cl76 4.62 3.69 16.86; Cl81 6.86 1.75 15.73; Cl82 5.59 0.48 16.63", "the saddle": "Si42 6.83 -1.42 13.86; Si43 3.94 1.54 13.77; Si44 6.65 4.13 13.81; C49 3.10 5.04 14.45; Si52 4.45 3.64 14.84; Cl76 4.50 3.62 16.88; Cl81 6.67 1.92 15.32; Cl82 5.66 0.25 16.43", "the path's end": "Si42 6.62 -1.23 14.16; Si43 3.87 1.49 13.73; Si44 7.03 4.33 13.56; C49 3.04 5.01 14.57; Si52 3.96 3.40 15.14; Cl76 3.51 3.11 17.09; Cl81 6.14 3.50 15.46; Cl82 5.50 -0.06 15.81"}, "notes_on_the_results": {"doubts": ["The path's start lies 0.41 eV above the adsorbed complex. No path up to it was converged, so a higher saddle may lie there.", "By the path's end, Si44–Si52 parted too. The search didn't ask for that, and the energies include it.", "Another proposed path, which might be lower, came to nothing in DFT. The etchant had already reacted where the path began."]}, "run_times": ["r²SCAN+rVV10 relaxation in VASP, with the learned potential PET-MAD choosing the steps (80 atoms): 830 s on 16 vCPUs (Intel Xeon).", "r²SCAN+rVV10 single point in VASP, after a rough start in RPBE, 20 runs (80 to 82 atoms): 277 to 3,239 s each on 32 vCPUs (AMD EPYC, Intel Xeon).", "search for the step's paths with the learned potential PET-MAD and D3(BJ), 2 runs (82 atoms): 1,184 to 4,432 s each on 16 vCPUs (AMD EPYC).", "starts for a second search with the learned potential PET-MAD and D3(BJ), 2 runs (82 atoms): 198 to 253 s each on 8 vCPUs (AMD EPYC, Intel Xeon).", "searches for saddles and their ends with a learned potential, and not DFT, 2 runs (82 atoms): 200 to 244 s each on one shared H100.", "r²SCAN+rVV10 relaxation in VASP, with the learned potential PET-MAD choosing the steps, 10 runs (80 to 82 atoms): 237 to 1,342 s each on 32 vCPUs (AMD EPYC).", "r²SCAN+rVV10 relaxation of a molecule in VASP, with the learned potential PET-MAD choosing the steps (2 atoms): 92 s on 8 vCPUs (AMD EPYC).", "r²SCAN+rVV10 single point of a molecule in VASP, after a rough start in RPBE, 2 runs (2 atoms): 100 to 130 s each on 8 vCPUs (AMD EPYC).", "r²SCAN+rVV10 search for saddles and their ends in VASP, with the learned potential PET-MAD choosing the steps, 2 runs (82 atoms): 45,737 to 60,663 s each on 32 vCPUs (AMD EPYC).", "search for the lowest product with the learned potential PET-MAD and D3(BJ) (82 atoms): 154 s on 16 vCPUs (Intel Xeon).", "rev-vdW-DF2 single point of a molecule in VASP, after a rough start in RPBE (2 atoms): 137 s on 8 vCPUs (AMD EPYC).", "RPBE single point of a molecule in VASP, after a rough start in RPBE (2 atoms): 50 s on 8 vCPUs (AMD EPYC).", "HSE06-D3(BJ) single point of a molecule in VASP, after a rough start in RPBE (2 atoms): 31 s on 8 vCPUs (AMD EPYC).", "rev-vdW-DF2 single point in VASP, after a rough start in RPBE, 6 runs (80 to 82 atoms): 267 to 601 s each on 16 vCPUs (AMD EPYC).", "RPBE single point in VASP, after a rough start in RPBE, 6 runs (80 to 82 atoms): 178 to 398 s each on 16 vCPUs (AMD EPYC, Intel Xeon).", "HSE06-D3(BJ) single point in VASP, after a rough start in RPBE, 6 runs (80 to 82 atoms): 1,320 to 6,041 s each on 32 vCPUs (AMD EPYC, Intel Xeon).", "r²SCAN+rVV10 force constants by finite differences in VASP, 7 runs (80 to 82 atoms): 2,838 to 6,785 s each on 32 vCPUs (AMD EPYC, Intel Xeon).", "r²SCAN+rVV10 force constants by finite differences in VASP (2 atoms): 271 s on 8 vCPUs (AMD EPYC).", "single points on a second search's paths with the learned potential PET-MAD and D3(BJ) (82 atoms): 41 s on 4 vCPUs (Intel Xeon).", "search for open lines to the bond with the learned potential PET-MAD and D3(BJ) (82 atoms): 428 s on 16 vCPUs (AMD EPYC).", "r²SCAN+rVV10 search for a direct attack in VASP, with the learned potential PET-MAD choosing the steps (82 atoms): 5,869 s on 32 vCPUs (Intel Xeon).", "search for an intact product with the learned potential PET-MAD and D3(BJ) (82 atoms): 291 s on 16 vCPUs (AMD EPYC)."]}